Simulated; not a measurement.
{"formula": "Pb2(BO3)Br", "space_group": "P321", "property": "point defect", "of": {"defect": "Co on Pb's site"}, "method": {"name": "r²SCAN supercell at one k-point, searched from several starting structures in PBEsol, corrected for its size, and set against HSE06's band edges", "program": "VASP 6.6.1, with our DFT code for the band edges and the permittivity, and pydefect 0.10.1 for the correction", "known_error": "Twenty-nine levels of Ti to Cu, nearly all in tetrahedral semiconductors, were 0.2 eV from measured ones on average, but both in gaps of over 3.5 eV were 0.8 too high; formation energies were 0.5 eV off for Schottky and Frenkel pairs, nearly all in halides, and a like calculation of neutral oxygen vacancies was 0.8 eV off."}, "notes": ["Charges from +3 to −3 were calculated, in a supercell of 56 atoms whose images lie 10.0 Å apart. There, at one mean-value k-point, away from Γ, VASP relaxed 40 defect structures with PBEsol, and then, with r²SCAN, the best at each charge that the defect held. A relaxation stops, often at its first step in the second functional, once it is predicted to gain under 4 meV more in the first or 8 meV in the second, and that gain is counted. One that runs out of steps may have up to 50 meV left. The size correction (after Kumagai and Oba) uses a static permittivity of 10.9 to 14.5 by axis.", "The band edges are HSE06's, by our DFT code, 4.3 eV apart. Aligned by the mean electrostatic potential, HSE06's valence-band top lies 0.37 eV below r²SCAN's, and its conduction-band bottom 0.21 eV above r²SCAN's, whose gap is 3.70 eV with the supercell's settings. These values leave out spin–orbit coupling, which narrows the ground state's gap by 0.37 eV. Unless it is said below, a deep level stays put while those edges move, so its depth changes by that edge's shift.", "Only the nearest neighbours are listed, so longer bonds may be left out.", "The remaining notes are on the crystal's structure and ground state.", "The gap in r²SCAN is typically 20 to 30% too narrow, by our tests.", "With spin–orbit coupling a gap in r²SCAN is usually too narrow, so it needn't be nearer the real one than the gap without."], "caution": "Some of these results are doubtful; see the notes after them.", "structure": {"cell": {"a": 4.99, "c": 6.79}, "sites": [["Pb", "2d", "1/3", "2/3", 0.21], ["B", "1a", 0, 0, 0], ["O", "3e", 0.7238, 0, 0], ["Br", "1b", 0, 0, 0.5]], "relaxed_in": "r²SCAN", "starting_structure": "a calculated one from the Open Quantum Materials Database"}, "values": {"stable_charges": null, "transition_levels": null, "formation_energy_with_fermi_level_at_valence_band_top_eV": null, "formation_energy_with_fermi_level_in_mid_gap_eV": null}, "ground_state": {"method": "r²SCAN", "program": "our DFT code", "energy_above_hull_meV_per_atom": 0, "magnetic_order": "none"}, "notes_on_the_results": {"notes": ["The defect's levels aren't settled, since at a charge of +3 a run didn't finish or didn't settle.", "The study goes on without counting those runs of the defect, so none of the numbers below is settled. That leaves no calculated state at a charge of +3, though one there may be stable. It may lie far lower, so any formation energy below may be far too high, and any charge beyond those that were calculated is a guess. As the Fermi level rises through the gap, the defect's charge goes from +1 to 0, then −1, then −2, then −3. (+1/0) lies 0.49 eV above the valence-band top and 3.80 eV below the conduction-band bottom. (0/−1) lies 3.07 eV above the valence-band top and 1.22 eV below the conduction-band bottom. (−1/−2) lies 4.14 eV above the valence-band top and 0.14 eV below the conduction-band bottom. (−2/−3) lies 4.18 eV above the valence-band top and 0.11 eV below the conduction-band bottom.", "At a charge of +1, with four unpaired electrons and 76% of the atoms' spin on one Co, it has 3 O at 1.79 Å, where Pb had 3 O at 2.31 Å, and lies 1.1 Å off the site. At a charge of 0, with three unpaired electrons and 92% of the atoms' spin on one Co, it has 3 O at 1.90 Å, where Pb had 3 O at 2.31 Å, and lies 0.9 Å off the site. At a charge of −1, with two unpaired electrons and 94% of the atoms' spin on one Co, it has 3 O at 1.91 to 1.95 Å, where Pb had 3 O at 2.31 Å, and lies 1.2 Å off the site. At a charge of −2, with one unpaired electron and 83% of the atoms' spin on one Co, it has 3 O at 1.94 to 2.01 Å, where Pb had 3 O at 2.31 Å, and lies 1.5 Å off the site. At a charge of −3, with two unpaired electrons and 93% of the atoms' spin on one Co, it has 3 O at 1.99 to 2.05 Å, where Pb had 3 O at 2.31 Å, and lies 1.6 Å off the site.", "Formation energy, not settled: 1.13 eV with the Fermi level in mid-gap (0.64 eV at the valence-band top and −0.34 eV at the conduction-band bottom), under the conditions of growth that favour the defect most, with chemical potentials, counted from the elements at 0 K, of 0.00 eV for Co and −0.48 eV for Pb, in equilibrium with elemental Co, solid Pb₂B₅O₉Br from the Materials Project, solid PbBr₂ from the Materials Project and solid Co₃O₄ from the Materials Project. Where the energy is below zero, the defect would form until it had moved the Fermi level.", "At a charge of −1 the defect can capture a hole from the valence-band top, which frees 3.07 eV. Its luminescence isn't settled, since its levels aren't, so these numbers are only for information. The atoms then move, by 5.9 amu^½ Å in mass-weighted distance, and give 0.98 eV to phonons, so the emission peaks at 2.08 eV. Of that relaxation, 0.30 eV is the correction for the cell's size, mostly for the ions' polarisation beyond it. The motion and its forces are only those within the cell. By the forces that set off that motion, the phonons' mean energy is 59 meV, and so the Huang–Rhys factor is 17. That makes the band 0.57 eV wide at half its height in the cold, and 0.63 eV at 300 K. The two states' parabolas cross 1.1 eV up, which is the classical barrier to capture without light. Any error in HSE06's gap passes into these energies.", "At a charge of +3, 0 and −3 at least one starting structure didn't settle, or rearranged the whole cell, and is left out. Where Co has a partly filled d or f shell, its levels are less sure, since r²SCAN misplaces such a shell. The spin isn't settled, since with three unpaired electrons the charge of −2 lies only about 0.09 eV higher than with one. That near the conduction-band bottom, and at so high a charge, (−1/−2) and (−2/−3) may not lie in the gap at all, given the error of the correction for the cell's size."]}, "run_times": {"this_property": ["Our DFT code, r²SCAN single point, 2 runs (7 atoms): 6 s (100 k-points) and 17 s (288 k-points) on 4 vCPUs.", "Our DFT code, HSE06 single point with band energies (7 atoms, 36 k-points, bands at 1 k-point): 14 s on 16 vCPUs (AMD EPYC).", "Our DFT code, r²SCAN single point with band energies (7 atoms, 144 k-points, bands at 4 k-points): 11 s on 4 vCPUs (Intel Xeon).", "Our DFT code, r²SCAN DFPT Γ-point phonons, permittivity and Born charges with their ground state (7 atoms, 100 k-points, further k-points of its own for the field's response): 33 s on 16 vCPUs (Intel Xeon).", "pydefect, finite-size charge corrections, 47 runs: 2 to 4 s each on 4 vCPUs, summing to 1.9 min.", "Its runs, timed or not, include those on the perfect crystal, and any on an element, but not those behind its hull of competing phases."]}}